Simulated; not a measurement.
{"material": "Fm-3m Al(100) on Cmc2₁ WP₂(010)", "family": "joints between two conductors", "design": {"substrate": "WP2", "film": "Al", "fit": 1}, "method": "One abrupt interface between two stoichiometric slabs in vacuum, at 0 K, with the film strained to the substrate. Indices are on the axes of each space group's standard setting. Each crystal was relaxed beforehand in r²SCAN+rVV10 in VASP. The learned potential PET-MAD ranked its faces and endings, and with D3 chose the arrangement, and but for magnetic metals and some other magnets set the film's thinning and inner displacements and each slab's far face, which DFT holds as they are. r²SCAN+rVV10 in our DFT code (PAW, 480 eV, dipole correction) relaxed up to 6 Å on each side of the interface, and the same atoms of each slab alone, for up to three pairs of endings. The values are those of the pair with the highest work of separation less the cost of its two cuts, which is the potential's less what the bare slabs gain in DFT.", "check_against_measurements": {"summary": "The works were compared with published values for 30 pairs. The 6 pairs of solid elements, whose values rest on estimated surface energies, were 0.27 J/m² off (root mean square), but the 24 of a metal on a carbide, nitride or boride, mostly measured as liquid drops and then raised by 28% (the median by which the solid metals' calculated surface energies exceed their liquids' measured surface tensions), were 1.3 J/m² too high on average, and their differences hardly beat predicting none (1.15 against 1.26 J/m²). The work functions of 41 faces, nearly all of elements, were 0.31 eV off, and 0.11 eV too low on average. Works between other compounds, and the distance, are unchecked. About a fifth of the library was added after this comparison: most of its magnets, ordered alloys and semimetals, every crystal of over 24 atoms, and those with Pr, Nd or a noble gas.", "properties": {"work of separation": {"bar": "missed, with an error in a change of 1.18 J/m², against a bar of 0.45 and 1.44 for predicting no change", "least_change_taken_as_resolved": "1.45 J/m²"}, "contact potential": {"bar": "missed, with an error in a change of 0.41 eV, against a bar of 0.30 and 0.82 for predicting no change", "least_change_taken_as_resolved": "0.45 eV"}}}, "warnings": ["Nothing tests how far the two crystals would react in time, or whether this interface could be grown. Other faces, endings or oxygen contents can give very different values."], "caution": "Some of these results are doubtful; see the notes after them.", "substrate": {"formula": "WP2", "space_group": "Cmc2_1", "lattice_lengths_A": [3.172, 11.144, 4.972], "face": "(010)", "cells_in_the_ending": 1, "outer_planes_before_relaxing": "P, WP at 1.3 Å", "on_the_relaxed_bare_face": "each element's outermost atom lies at a depth of 0.0 Å for P and 1.4 Å for W", "bare_work_function_eV": 5.03}, "film": {"formula": "Al", "space_group": "Fm-3m", "lattice_lengths_A": [3.978, 3.978, 3.978], "face": "(100)", "cells_in_the_ending": 1, "outer_planes_before_relaxing": "Al, Al at 2.0 Å", "note": "The lattice lengths are the unstrained crystal's, and the bare levels the strained film's.", "bare_work_function_eV": 4.28}, "fit": "16 cells of Al(100) on 8 of WP₂(010), with [010] along [20-1], in 126.2 Å² and 240 atoms; the film is strained by +1.4% and −1.7% in the plane and +0.4% along its normal", "values": {"work_of_separation_J_per_m2": 1.67, "shortest_distance_across_A": 2.35, "contact_potential_eV": -0.75}, "standard_errors": {}, "definitions": {"work_of_separation_J_per_m2": "The energy to part the interface into two relaxed slabs, with the film still strained.", "shortest_distance_across_A": "The shortest distance between an atom of the substrate and one of the film.", "contact_potential_eV": "The film's work function less the substrate's, on the bare faces that join."}, "search": ["the learned potential PET-MAD, with D3's dispersion, relaxed 32 placings, and has a work of separation of 1.82 J/m² for this one", "WP₂ ends, before relaxing and in one cell of its face, in P, WP at 1.3 Å"], "other_endings": [], "bonding": "shortest distance across 2.35 Å (Al–P, the film's atom first); contacts within 1.17 times their covalent radii and 0.7 Å of both atoms' shortest: Al–P 12.7 per nm² at 2.35–2.65 Å, Al–W 7.9 per nm² at 2.76–3.21 Å", "structure": {"cell_A": [[6.343, 4.972, 0.0], [-12.686, 9.944, 0.0], [0.0, 0.0, 40.96]], "symbols": "P W P P W P P W P P W P P W P P W P P W P P W P P W P P W P P W P P W P P W P P W P P W P P W P P W P P W P P W P P W P P W P P W P P W P P W P P W P P W P P W P P W P P W P P W P P W P P W P P W P P W P P W P P W P P W P P W P P W P P W P P W P P W P P W P P W P P W P P W P P W P P W P Al Al Al Al Al Al Al Al Al Al Al Al Al Al Al Al Al Al Al Al Al Al Al Al Al Al Al Al Al Al Al Al Al Al Al Al Al Al Al Al Al Al Al Al Al Al Al Al Al Al Al Al Al Al Al Al Al Al Al Al Al Al Al Al Al Al Al Al Al Al Al Al Al Al Al Al Al Al Al Al Al Al Al Al Al Al Al Al Al Al Al Al Al Al Al Al", "substrate_atoms": 144, "positions_from_the_learned_potential_A": [[4.76, 3.79, 6.72], [3.18, 2.5, 8.13], [-7.93, 10.51, 8.09], [-7.92, 13.03, 9.86], [-12.68, 9.94, 10.03], [-7.93, 11.4, 11.26], [-6.34, 13.93, 12.36], [-7.93, 12.43, 13.55], [-6.34, 10.53, 13.82], [-6.34, 13.01, 15.37], [4.76, 4.97, 15.63], [-6.34, 11.44, 16.83], [4.75, 3.95, 17.93], [-9.52, 12.41, 19.14], [-7.94, 10.51, 19.36], [-7.94, 13.02, 21.02], [-6.35, 14.86, 21.16], [-7.98, 11.3, 22.35], [-4.75, 8.76, 6.72], [-6.34, 7.47, 8.13], [-4.75, 5.54, 8.09], [-4.75, 8.05, 9.86], [-3.17, 9.94, 10.03], [-4.76, 6.43, 11.26], [-3.17, 8.95, 12.36], [-4.76, 7.45, 13.55], [-3.17, 5.55, 13.82], [-3.17, 8.04, 15.37], [-4.76, 9.94, 15.63], [-3.17, 6.47, 16.83], [-4.76, 8.93, 17.92], [-6.34, 7.47, 19.15], [-4.73, 5.59, 19.3], [-4.72, 8.08, 21.01], [-3.15, 9.96, 21.09], [-4.72, 6.32, 22.38], [-11.1, 8.76, 6.72], [-6.34, 12.44, 8.13], [-4.75, 10.51, 8.09], [-4.75, 13.03, 9.86], [-9.51, 9.94, 10.03], [-4.76, 11.4, 11.26], [-9.51, 8.95, 12.36], [-4.76, 12.43, 13.55], [-3.17, 10.53, 13.82], [-9.51, 8.04, 15.37], [-11.1, 9.94, 15.63], [-3.17, 11.44, 16.83], [-11.12, 8.91, 17.92], [-6.36, 12.42, 19.16], [-4.78, 10.53, 19.35], [-4.78, 12.99, 21.04], [-9.53, 9.88, 21.13], [-4.73, 11.29, 22.44], [-1.58, 8.76, 6.72], [-3.17, 7.47, 8.13], [-1.58, 5.54, 8.09], [-1.58, 8.05, 9.86], [-6.34, 4.97, 10.03], [-1.58, 6.43, 11.26], [-0.0, 8.95, 12.36], [-1.59, 7.45, 13.55], [-0.0, 5.55, 13.82], [-0.0, 8.04, 15.37], [-1.59, 9.94, 15.63], [-0.0, 6.47, 16.83], [-1.58, 8.93, 17.9], [-3.16, 7.48, 19.13], [-1.56, 5.58, 19.32], [-1.56, 8.11, 21.0], [-6.32, 5.01, 21.07], [-1.6, 6.37, 22.35], [-7.93, 8.76, 6.72], [-9.51, 7.47, 8.13], [-1.58, 10.51, 8.09], [-7.92, 8.05, 9.86], [-6.34, 9.94, 10.03], [-7.93, 6.43, 11.26], [-6.34, 8.95, 12.36], [-7.93, 7.45, 13.55], [-6.34, 5.55, 13.82], [-6.34, 8.04, 15.37], [-7.93, 9.94, 15.63], [-6.34, 6.47, 16.83], [-7.93, 8.92, 17.92], [-3.19, 12.42, 19.15], [-1.58, 10.56, 19.31], [-7.93, 8.03, 21.01], [-6.36, 9.91, 21.14], [-7.84, 6.33, 22.46], [1.59, 3.79, 6.72], [0.0, 2.5, 8.13], [-11.1, 10.51, 8.09], [1.59, 3.08, 9.86], [3.18, 4.97, 10.03], [1.59, 1.46, 11.26], [3.17, 3.98, 12.36], [1.59, 2.48, 13.55], [-9.51, 10.53, 13.82], [3.17, 3.07, 15.37], [1.59, 4.97, 15.63], [-9.51, 11.44, 16.83], [1.58, 3.95, 17.92], [-0.02, 2.47, 19.14], [-11.12, 10.5, 19.36], [1.57, 3.02, 20.94], [3.14, 4.94, 21.17], [1.59, 1.31, 22.39], [-4.75, 3.79, 6.72], [0.0, 7.47, 8.13], [1.59, 5.54, 8.09], [1.59, 8.05, 9.86], [-3.17, 4.97, 10.03], [1.59, 6.43, 11.26], [-3.17, 3.98, 12.36], [1.59, 7.45, 13.55], [3.17, 5.55, 13.82], [-3.17, 3.07, 15.37], [-4.76, 4.97, 15.63], [3.17, 6.47, 16.83], [-4.75, 3.95, 17.91], [0.01, 7.47, 19.13], [1.59, 5.56, 19.36], [1.59, 8.1, 20.99], [-3.15, 4.99, 21.09], [1.57, 6.4, 22.34], [-1.58, 3.79, 6.72], [-3.17, 2.5, 8.13], [4.76, 5.54, 8.09], [-1.58, 3.08, 9.86], [0.0, 4.97, 10.03], [-1.58, 1.46, 11.26], [-0.0, 3.98, 12.36], [-1.59, 2.48, 13.55], [-0.0, 0.58, 13.82], [-0.0, 3.07, 15.37], [-1.59, 4.97, 15.63], [-0.0, 1.49, 16.83], [-1.59, 3.95, 17.92], [3.17, 7.45, 19.14], [4.75, 5.55, 19.37], [-1.61, 3.08, 21.02], [0.0, 4.96, 21.16], [-1.6, 1.34, 22.4], [-8.62, 6.95, 34.24], [-9.81, 8.51, 32.2], [-8.62, 6.95, 30.19], [-9.75, 8.5, 28.1], [-8.7, 6.94, 25.95], [-9.73, 8.71, 23.86], [-5.84, 6.64, 34.24], [-7.03, 8.19, 32.2], [-5.84, 6.64, 30.19], [-7.01, 8.2, 28.11], [-5.99, 6.57, 26.08], [-7.0, 8.24, 23.97], [-5.45, 9.44, 34.24], [-6.64, 10.99, 32.2], [-5.45, 9.44, 30.19], [-6.64, 10.99, 28.14], [-5.41, 9.46, 26.13], [-6.41, 10.94, 24.14], [-2.67, 9.12, 34.24], [-3.86, 10.68, 32.2], [-2.67, 9.13, 30.19], [-3.9, 10.74, 28.16], [-2.7, 9.16, 26.32], [-3.09, 10.02, 23.86], [0.1, 8.81, 34.24], [-1.09, 10.37, 32.2], [0.1, 8.82, 30.19], [-1.14, 10.44, 28.19], [0.04, 8.84, 26.35], [0.02, 9.71, 23.8], [-3.46, 3.53, 34.24], [-4.65, 5.09, 32.2], [-3.46, 3.53, 30.19], [-4.71, 5.14, 28.22], [-3.51, 3.57, 26.4], [-3.5, 4.55, 23.82], [-0.69, 3.22, 34.24], [-1.88, 4.78, 32.2], [-0.69, 3.22, 30.19], [-1.88, 4.8, 28.24], [-0.7, 3.27, 26.38], [-0.84, 4.48, 23.92], [-3.07, 6.33, 34.24], [-4.26, 7.88, 32.2], [-3.07, 6.33, 30.19], [-4.27, 7.87, 28.15], [-3.11, 6.23, 26.19], [-4.35, 7.68, 24.33], [-0.29, 6.02, 34.24], [-1.48, 7.57, 32.2], [-0.29, 6.02, 30.19], [-1.49, 7.54, 28.2], [-0.28, 5.95, 26.19], [-1.56, 7.57, 24.42], [2.48, 5.71, 34.24], [1.29, 7.26, 32.2], [2.48, 5.71, 30.19], [1.28, 7.23, 28.21], [2.51, 5.65, 26.16], [1.29, 7.37, 24.47], [5.26, 5.4, 34.24], [-2.28, 1.98, 32.2], [5.26, 5.4, 30.19], [-2.29, 1.93, 28.2], [5.31, 5.37, 26.22], [-2.27, 2.2, 24.5], [-11.0, 10.06, 34.24], [0.5, 1.67, 32.2], [-11.0, 10.06, 30.19], [0.52, 1.64, 28.18], [-10.95, 10.05, 26.1], [0.42, 1.81, 24.46], [2.09, 2.91, 34.24], [0.9, 4.46, 32.2], [2.09, 2.91, 30.19], [0.94, 4.47, 28.21], [2.1, 2.99, 26.18], [1.59, 3.9, 23.25], [-7.82, 12.54, 34.24], [3.67, 4.15, 32.2], [-7.82, 12.55, 30.19], [3.72, 4.13, 28.19], [-7.76, 12.57, 26.15], [3.94, 4.29, 24.11], [-5.05, 12.23, 34.24], [-6.24, 13.79, 32.2], [-5.05, 12.24, 30.19], [-6.17, 13.76, 28.16], [-5.03, 12.28, 26.07], [-6.12, 13.88, 23.94], [-8.22, 9.75, 34.24], [-9.41, 11.3, 32.2], [-8.22, 9.75, 30.19], [-9.41, 11.3, 28.13], [-8.18, 9.74, 26.05], [-9.37, 11.49, 24.3]], "relaxed_positions_A": [[4.76, 3.79, 6.72], [3.18, 2.5, 8.13], [-7.93, 10.51, 8.09], [-7.92, 13.03, 9.86], [-12.68, 9.94, 10.03], [-7.93, 11.4, 11.26], [-6.34, 13.93, 12.36], [-7.93, 12.43, 13.55], [-6.34, 10.53, 13.82], [-6.34, 13.01, 15.37], [4.76, 4.97, 15.63], [-6.34, 11.44, 16.83], [4.75, 3.96, 17.92], [-9.52, 12.42, 19.15], [-7.94, 10.5, 19.39], [-7.94, 13.02, 20.99], [-6.35, 14.88, 21.17], [-7.97, 11.36, 22.34], [-4.75, 8.76, 6.72], [-6.34, 7.47, 8.13], [-4.75, 5.54, 8.09], [-4.75, 8.05, 9.86], [-3.17, 9.94, 10.03], [-4.76, 6.43, 11.26], [-3.17, 8.95, 12.36], [-4.76, 7.45, 13.55], [-3.17, 5.55, 13.82], [-3.17, 8.04, 15.37], [-4.76, 9.94, 15.63], [-3.17, 6.47, 16.83], [-4.76, 8.95, 17.92], [-6.35, 7.47, 19.14], [-4.75, 5.58, 19.33], [-4.75, 8.06, 20.98], [-3.17, 9.94, 21.13], [-4.74, 6.38, 22.34], [-11.1, 8.76, 6.72], [-6.34, 12.44, 8.13], [-4.75, 10.51, 8.09], [-4.75, 13.03, 9.86], [-9.51, 9.94, 10.03], [-4.76, 11.4, 11.26], [-9.51, 8.95, 12.36], [-4.76, 12.43, 13.55], [-3.17, 10.53, 13.82], [-9.51, 8.04, 15.37], [-11.1, 9.94, 15.63], [-3.17, 11.44, 16.83], [-11.12, 8.93, 17.92], [-6.35, 12.42, 19.16], [-4.78, 10.52, 19.38], [-4.78, 12.99, 21.02], [-9.54, 9.89, 21.16], [-4.72, 11.34, 22.43], [-1.58, 8.76, 6.72], [-3.17, 7.47, 8.13], [-1.58, 5.54, 8.09], [-1.58, 8.05, 9.86], [-6.34, 4.97, 10.03], [-1.58, 6.43, 11.26], [0.0, 8.95, 12.36], [-1.59, 7.45, 13.55], [0.0, 5.55, 13.82], [0.0, 8.04, 15.37], [-1.59, 9.94, 15.63], [0.0, 6.47, 16.83], [-1.58, 8.95, 17.91], [-3.17, 7.47, 19.14], [-1.58, 5.57, 19.35], [-1.58, 8.08, 20.98], [-6.34, 4.99, 21.1], [-1.62, 6.38, 22.34], [-7.93, 8.76, 6.72], [-9.51, 7.47, 8.13], [-1.58, 10.51, 8.09], [-7.92, 8.05, 9.86], [-6.34, 9.94, 10.03], [-7.93, 6.43, 11.26], [-6.34, 8.95, 12.36], [-7.93, 7.45, 13.55], [-6.34, 5.55, 13.82], [-6.34, 8.04, 15.37], [-7.93, 9.94, 15.63], [-6.34, 6.47, 16.83], [-7.94, 8.94, 17.92], [-3.19, 12.43, 19.15], [-1.59, 10.55, 19.34], [-7.94, 8.03, 20.99], [-6.36, 9.91, 21.18], [-7.87, 6.38, 22.42], [1.59, 3.79, 6.72], [0.0, 2.5, 8.13], [-11.1, 10.51, 8.09], [1.59, 3.08, 9.86], [3.18, 4.97, 10.03], [1.59, 1.46, 11.26], [3.17, 3.98, 12.36], [1.59, 2.48, 13.55], [-9.51, 10.53, 13.82], [3.17, 3.07, 15.37], [1.59, 4.97, 15.63], [-9.51, 11.44, 16.83], [1.58, 3.96, 17.92], [-0.02, 2.47, 19.15], [-11.11, 10.5, 19.38], [1.57, 3.03, 20.93], [3.13, 4.95, 21.16], [1.57, 1.36, 22.37], [-4.75, 3.79, 6.72], [0.0, 7.47, 8.13], [1.59, 5.54, 8.09], [1.59, 8.05, 9.86], [-3.17, 4.97, 10.03], [1.59, 6.43, 11.26], [-3.17, 3.98, 12.36], [1.59, 7.45, 13.55], [3.17, 5.55, 13.82], [-3.17, 3.07, 15.37], [-4.76, 4.97, 15.63], [3.17, 6.47, 16.83], [-4.76, 3.97, 17.91], [-0.0, 7.46, 19.14], [1.57, 5.55, 19.37], [1.58, 8.08, 20.97], [-3.18, 4.97, 21.1], [1.55, 6.41, 22.32], [-1.58, 3.79, 6.72], [-3.17, 2.5, 8.13], [4.76, 5.54, 8.09], [-1.58, 3.08, 9.86], [0.0, 4.97, 10.03], [-1.58, 1.46, 11.26], [0.0, 3.98, 12.36], [-1.59, 2.48, 13.55], [0.0, 0.58, 13.82], [0.0, 3.07, 15.37], [-1.59, 4.97, 15.63], [0.0, 1.49, 16.83], [-1.59, 3.96, 17.92], [3.16, 7.45, 19.14], [4.75, 5.54, 19.38], [-1.62, 3.06, 21.0], [-0.01, 4.95, 21.15], [-1.62, 1.37, 22.37], [-8.58, 6.93, 34.35], [-9.77, 8.48, 32.31], [-8.58, 6.93, 30.3], [-9.72, 8.47, 28.16], [-8.61, 6.92, 26.01], [-9.7, 8.58, 23.9], [-5.8, 6.61, 34.35], [-6.99, 8.17, 32.31], [-5.8, 6.62, 30.3], [-6.99, 8.19, 28.15], [-5.9, 6.57, 26.1], [-6.91, 8.23, 23.95], [-5.41, 9.41, 34.35], [-6.6, 10.97, 32.31], [-5.41, 9.41, 30.3], [-6.59, 10.97, 28.2], [-5.35, 9.44, 26.12], [-6.4, 10.92, 24.12], [-2.63, 9.1, 34.35], [-3.82, 10.66, 32.31], [-2.63, 9.1, 30.3], [-3.85, 10.7, 28.23], [-2.64, 9.12, 26.34], [-3.1, 10.12, 23.92], [0.14, 8.79, 34.35], [-1.05, 10.35, 32.31], [0.14, 8.79, 30.3], [-1.09, 10.4, 28.27], [0.1, 8.81, 26.39], [-0.0, 9.79, 23.86], [-3.42, 3.51, 34.35], [-4.61, 5.06, 32.31], [-3.42, 3.51, 30.3], [-4.66, 5.11, 28.29], [-3.47, 3.53, 26.43], [-3.5, 4.59, 23.85], [-0.65, 3.2, 34.35], [-1.84, 4.75, 32.31], [-0.65, 3.2, 30.3], [-1.85, 4.77, 28.31], [-0.67, 3.23, 26.41], [-0.83, 4.51, 23.99], [-3.03, 6.3, 34.35], [-4.22, 7.86, 32.31], [-3.03, 6.31, 30.3], [-4.24, 7.87, 28.2], [-3.05, 6.2, 26.19], [-4.24, 7.69, 24.3], [-0.25, 5.99, 34.35], [-1.44, 7.55, 32.31], [-0.25, 6.0, 30.3], [-1.46, 7.54, 28.28], [-0.21, 5.94, 26.24], [-1.49, 7.57, 24.4], [2.52, 5.68, 34.35], [1.33, 7.24, 32.31], [2.52, 5.68, 30.3], [1.32, 7.23, 28.31], [2.56, 5.65, 26.21], [1.32, 7.38, 24.45], [5.3, 5.37, 34.35], [-2.24, 1.95, 32.31], [5.3, 5.37, 30.3], [-2.24, 1.92, 28.29], [5.35, 5.34, 26.26], [-2.25, 2.21, 24.49], [-10.96, 10.03, 34.35], [0.54, 1.64, 32.31], [-10.96, 10.04, 30.3], [0.58, 1.62, 28.25], [-10.9, 10.01, 26.11], [0.43, 1.77, 24.45], [2.13, 2.89, 34.35], [0.94, 4.44, 32.31], [2.13, 2.89, 30.3], [0.97, 4.43, 28.27], [2.14, 2.96, 26.17], [1.59, 3.91, 23.31], [-7.79, 12.52, 34.35], [3.71, 4.13, 32.31], [-7.78, 12.52, 30.3], [3.75, 4.09, 28.24], [-7.73, 12.51, 26.16], [3.92, 4.25, 24.19], [-5.01, 12.21, 34.35], [-6.2, 13.76, 32.31], [-5.01, 12.21, 30.3], [-6.14, 13.72, 28.21], [-4.97, 12.24, 26.09], [-6.13, 13.82, 23.95], [-8.18, 9.72, 34.35], [-9.37, 11.28, 32.31], [-8.18, 9.72, 30.3], [-9.36, 11.28, 28.17], [-8.13, 9.71, 26.05], [-9.39, 11.37, 24.25]], "largest_force_eV_per_A": 0.064}, "notes_on_the_results": {"warnings": ["The joined cell has rearranged, moving an atom of Al in Al by 1.3 Å, and another search could end elsewhere."]}, "run_times": ["structure search with the learned potential PET-MAD and D3 (240 atoms): 362 s on 16 vCPUs (AMD EPYC).", "r²SCAN+rVV10 relaxation of a slab in our DFT code, 3 runs (96 to 240 atoms): 35 to 998 s each on 16 vCPUs (AMD EPYC, Intel Xeon).", "r²SCAN+rVV10 single point of a slab in our DFT code, 3 runs (96 to 240 atoms): 19 to 378 s each on 16 vCPUs (AMD EPYC, Intel Xeon)."]}